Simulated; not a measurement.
{"material": "amorphous Ge₁₁Se₈₉", "family": "selector and phase-change alloys", "design": {"base": "Se", "second": "Ge", "second_percent": 11, "third": null, "third_percent": 0, "fourth": null, "fourth_percent": 0}, "nominal_atomic_percent": {"Ge": 11.0, "Se": 89.0}, "method": "One cell of this glass, which learned potentials quenched from the melt and DFT then relaxed. One cell's values scatter about the glass's. The melts were cooled under a load, which was chosen to bring six trial glasses near their measured densities. So fast a quench leaves more disorder than a real glass has, and the composition may really crystallise or unmix. VASP then calculated the cells in r²SCAN+rVV10 at one k-point, without spin. A cell counts as relaxed if no force is over 0.15 eV/Å. A learned potential proposes how the ions follow a strain or a field, and directions in which it slides are pinned. That can leave one cell's modulus a fifth too high. The moduli are Voigt's averages, an upper bound. Neighbours are counted within 0.4 Å of the sum of their covalent radii but not across four-membered rings, and their means are over the atoms. The mean bond length averages each kind of bond's median. The formation energy is from the elements' crystals and molecules, whose runs had their own cutoff and k-meshes, with no correction. The electrons' responses are plain r²SCAN's. The spectrum is of independent electrons on a finer mesh, with the empty bands raised by HSE06's shift. Tauc's line is fitted where α is 100,000 to 400,000 per cm. The index is at 1550 nm, from that spectrum alone. The index leaves out the defects' absorption, below the Tauc gap or under 0.25 eV in r²SCAN. A nearly gapless cell's index can be a fifth from the others'.", "check_against_measurements": {"summary": "Against measurements on chalcogenide films and glasses, this method's mean error, and its root-mean-square error in a change, were: density 3% low and 4% (32 cases, and 1 with no value); Young's modulus 14% low and 20% (32 cases); index 7% high and 11% (18 cases); dielectric constant κ 4% high and 24% (8 cases, and 2 with no value); Tauc gap 22% low and 29% (27 cases). Over amorphous materials of all sorts, they were 1% high and 2% for 50 bond lengths, and 1% high and 13% for 53 coordination numbers. Between like materials the Tauc gap did no better than predicting no change. There were too few cases to judge dielectric constant κ. No formation energy or thermal conductivity was compared.", "properties": {"density": {"bar": "met", "least_change_taken_as_resolved": "10%"}, "Young's modulus": {"bar": "missed, with an error in a change of 20%, against a bar of 13% and 44% for predicting no change", "least_change_taken_as_resolved": "22%"}, "refractive index": {"bar": "missed, with an error in a change of 11%, against a bar of 3.5% and 22% for predicting no change", "least_change_taken_as_resolved": "13%"}, "mean bond length": {"bar": "missed, with an error in a change of 2.7% among films, against a bar of 2% and 22% for predicting no change", "least_change_taken_as_resolved": "4%"}, "mean coordination number": {"bar": "missed, with an error in a change of 13% (15% among films), against a bar of 10% and 69% for predicting no change", "least_change_taken_as_resolved": "17%"}}, "failed": {"Tauc gap, between like materials": "an error in a change of 29%, against a bar of 9% and 24% for predicting no change"}}, "atoms_in_the_cell": {"Ge": 11, "Se": 89}, "density_g_per_cm3": 4.226, "youngs_modulus_gpa": 12.563, "mean_coordination": 2.22, "mean_bond_length_angstrom": 2.371, "formation_energy_ev_per_atom": -0.001, "refractive_index": 2.633, "tauc_gap_ev": 1.514, "bulk_modulus_gpa": 10.601, "shear_modulus_gpa": 4.823, "hse06_gap_between_levels_at_gamma_ev": 0.407, "failures": ["It gave no response to a field. Its gap in r²SCAN is under 0.25 eV, which is too narrow for a finite field."], "structure_from_the_learned_potential": {"cubic_cell_side_angstrom": 14.541, "positions_angstrom": {"Ge": [[0.726, 5.864, 9.623], [1.722, 11.031, 6.471], [6.672, 4.243, 9.216], [14.278, 13.825, 7.163], [8.796, 10.473, 10.51], [6.775, 0.717, 9.901], [6.047, 2.34, 3.132], [3.581, 5.408, 10.714], [14.164, 8.692, 0.341], [4.871, 0.031, 0.748], [7.973, 12.445, 8.35]], "Se": [[7.837, 0.987, 2.371], [13.011, 14.266, 12.071], [1.726, 12.443, 10.559], [10.309, 4.879, 5.601], [2.388, 10.304, 9.943], [9.706, 12.502, 1.971], [6.15, 8.279, 5.564], [5.762, 1.324, 13.465], [9.352, 6.407, 1.285], [6.862, 5.022, 6.956], [5.948, 10.143, 1.299], [4.17, 3.763, 5.629], [2.887, 5.862, 14.173], [11.697, 12.469, 3.186], [0.185, 13.817, 4.803], [0.067, 5.839, 2.023], [13.969, 13.757, 1.229], [9.267, 12.804, 10.326], [11.973, 6.948, 8.127], [0.247, 1.18, 11.644], [7.658, 4.282, 13.474], [5.997, 4.674, 0.578], [13.535, 7.806, 12.774], [11.076, 4.703, 1.429], [4.446, 10.661, 3.026], [5.707, 6.255, 10.014], [11.488, 9.127, 5.262], [0.852, 9.343, 5.023], [10.032, 1.703, 13.7], [4.339, 11.639, 12.955], [12.264, 8.619, 1.813], [2.126, 7.263, 10.933], [1.232, 0.606, 0.397], [11.467, 9.153, 7.636], [2.696, 7.923, 4.745], [11.717, 3.722, 7.128], [8.772, 1.635, 8.914], [7.999, 7.816, 4.142], [14.02, 5.471, 13.041], [13.405, 4.947, 10.865], [7.459, 9.755, 12.314], [13.436, 2.726, 5.978], [9.074, 13.372, 6.468], [2.111, 3.274, 4.495], [5.897, 7.825, 0.954], [10.889, 10.633, 14.073], [6.916, 4.54, 2.742], [13.565, 2.717, 2.614], [13.102, 7.0, 3.385], [6.514, 13.598, 2.18], [3.556, 10.452, 7.884], [8.332, 3.645, 5.731], [11.102, 1.08, 11.744], [8.767, 3.626, 10.178], [0.43, 11.787, 1.804], [10.328, 12.971, 14.324], [3.72, 4.158, 12.733], [14.338, 6.953, 7.709], [1.39, 0.71, 8.092], [5.159, 2.449, 9.698], [0.758, 4.605, 5.927], [5.735, 10.509, 4.992], [3.721, 13.306, 11.476], [11.402, 1.726, 2.869], [5.346, 10.038, 11.328], [5.918, 13.594, 8.439], [14.381, 1.873, 9.413], [5.458, 1.809, 5.39], [1.414, 7.719, 1.545], [4.276, 7.681, 13.721], [2.374, 13.079, 5.391], [7.138, 14.453, 12.148], [11.61, 14.537, 4.392], [10.83, 9.219, 10.704], [12.064, 10.684, 12.072], [4.043, 1.963, 1.896], [9.881, 7.257, 13.762], [9.371, 9.696, 4.452], [2.662, 6.418, 6.516], [11.237, 3.826, 13.87], [11.18, 12.512, 6.982], [14.351, 11.541, 7.78], [12.187, 14.371, 8.136], [8.0, 6.373, 12.53], [3.23, 12.978, 0.606], [14.119, 2.345, 0.356], [0.545, 10.751, 14.214], [7.775, 10.093, 8.396], [2.396, 4.273, 8.996]]}}, "structure_relaxed_by_dft": {"cubic_cell_side_angstrom": 14.543, "positions_angstrom": {"Ge": [[0.551, 5.777, 9.618], [1.772, 11.019, 6.584], [6.657, 4.199, 9.239], [14.289, 13.765, 7.277], [8.757, 10.444, 10.476], [6.763, 0.684, 9.868], [6.058, 2.414, 3.05], [3.47, 5.356, 10.635], [14.178, 8.776, 0.377], [4.894, 0.099, 0.687], [7.966, 12.431, 8.282]], "Se": [[7.864, 1.049, 2.36], [13.066, 14.175, 12.305], [1.689, 12.442, 10.678], [10.406, 4.751, 5.476], [2.297, 10.286, 10.07], [9.729, 12.576, 2.148], [6.266, 8.213, 5.502], [5.797, 1.378, 13.407], [9.377, 6.414, 1.184], [7.018, 4.992, 6.982], [5.744, 10.226, 1.209], [4.353, 3.922, 5.706], [2.803, 5.851, 14.101], [11.83, 12.574, 3.197], [0.235, 13.839, 4.925], [14.541, 5.866, 2.002], [14.113, 13.842, 1.384], [9.25, 12.78, 10.261], [11.792, 6.87, 8.002], [0.262, 1.13, 11.797], [7.61, 4.253, 13.468], [5.953, 4.781, 0.543], [13.55, 7.829, 12.837], [11.095, 4.683, 1.324], [4.314, 10.491, 3.067], [5.57, 6.223, 9.863], [11.49, 9.206, 5.245], [0.998, 9.383, 4.99], [9.986, 1.646, 13.681], [4.357, 11.65, 12.967], [12.289, 8.751, 1.868], [2.003, 7.203, 10.85], [1.312, 0.641, 0.367], [11.346, 9.109, 7.622], [2.798, 7.897, 4.836], [11.788, 3.549, 7.033], [8.756, 1.632, 8.914], [8.073, 7.781, 4.009], [14.017, 5.475, 13.038], [13.216, 5.006, 10.908], [7.455, 9.695, 12.291], [13.802, 3.051, 6.084], [9.112, 13.328, 6.399], [2.24, 3.276, 4.677], [5.871, 7.925, 0.743], [10.792, 10.603, 14.164], [6.901, 4.628, 2.689], [13.727, 2.786, 2.629], [13.053, 7.042, 3.392], [6.556, 13.654, 2.093], [3.539, 10.365, 8.041], [8.422, 3.559, 5.702], [11.116, 0.866, 11.807], [8.74, 3.606, 10.236], [0.532, 11.817, 1.855], [10.239, 12.944, 14.46], [3.676, 4.147, 12.668], [14.157, 6.863, 7.662], [1.347, 0.676, 8.254], [5.129, 2.414, 9.645], [0.895, 4.998, 5.649], [5.731, 10.429, 4.941], [3.744, 13.304, 11.458], [11.572, 1.868, 2.999], [5.301, 9.963, 11.379], [5.924, 13.62, 8.317], [14.279, 1.78, 9.557], [5.534, 1.931, 5.361], [1.41, 7.712, 1.545], [4.179, 7.694, 13.586], [2.421, 13.089, 5.542], [7.105, 14.408, 12.102], [11.747, 0.061, 4.461], [10.81, 9.211, 10.759], [11.96, 10.725, 12.143], [4.028, 1.989, 1.903], [9.872, 7.239, 13.657], [9.408, 9.688, 4.295], [2.681, 6.48, 6.676], [11.227, 3.744, 13.798], [11.217, 12.462, 6.926], [14.326, 11.435, 7.786], [12.172, 14.279, 8.229], [7.971, 6.289, 12.437], [3.25, 13.052, 0.622], [14.119, 2.333, 0.342], [0.521, 10.839, 14.223], [7.713, 10.076, 8.362], [2.227, 4.174, 8.958]]}}, "run_times": ["melt and quench on a learned NEP in LAMMPS, and an anneal on PET-MAD-S 1.6, 6 runs (100 atoms): 1,148 to 1,485 s each on 4 vCPUs (AMD EPYC).", "r²SCAN+rVV10 relaxation in VASP, 6 runs (100 atoms): 592 to 1,341 s each on 16 vCPUs (AMD EPYC).", "r²SCAN response to a field in VASP, with no result, 2 runs: 82 to 373 s each on 16 vCPUs (AMD EPYC, Intel Xeon).", "r²SCAN+rVV10 elastic constants in VASP, 6 runs (100 atoms): 855 to 1,329 s each on 16 vCPUs (AMD EPYC, Intel Xeon).", "HSE06 levels in VASP, 4 runs (100 atoms): 203 to 1,436 s each on 16 vCPUs (AMD EPYC, Intel Xeon).", "r²SCAN optical spectrum in VASP, 4 runs (100 atoms): 618 to 1,556 s each on 16 vCPUs (AMD EPYC, Intel Xeon).", "r²SCAN response to a field in VASP, 2 runs (100 atoms): 1,464 to 2,123 s each on 16 vCPUs (AMD EPYC).", "r²SCAN+rVV10 force constants in VASP, 2 runs (100 atoms): 403 to 810 s each on 16 vCPUs (AMD EPYC)."]}